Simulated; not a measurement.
{"formula": "Ba3ZnTa2O9", "space_group": "P-3m1", "property": "band gap under pressure", "method": {"name": "r²SCAN, from cells of slightly less and more volume with the shape and atoms relaxed, at 0 K", "program": "dft", "known_error": "In our tests of r²SCAN on nine mostly stiff crystals without moments, the gap's dE/d ln V was on average 1.0 eV from the measured one and its dE/dP 7 meV per GPa, though a soft crystal's error per GPa can be many times that."}, "notes": ["The slopes leave out spin–orbit coupling, which can change them.", "The remaining notes are on the crystal's structure and ground state.", "In a wide-gap oxide of Ti, V, Nb, Ta, Mo or W, the gap in r²SCAN is typically 0 to 15% below the measured edge of absorption, by our tests.", "With spin–orbit coupling a gap in r²SCAN is usually too narrow, so it needn't be nearer the real one than the gap without."], "caution": "Some of these results are doubtful; see the notes after them.", "values": {"gap_slope_with_pressure_meV_per_GPa": null, "gap_slope_with_log_volume_eV": null, "least_direct_gap_slope_with_log_volume_eV": -0.76, "hydrostatic_bulk_modulus_GPa": 152}, "structure": {"cell": {"a": 5.784, "c": 7.115}, "sites": [["Ba", "1a", 0, 0, 0], ["Ba", "2d", "1/3", "2/3", 0.3384], ["Zn", "1b", 0, 0, 0.5], ["Ta", "2d", "1/3", "2/3", 0.8245], ["O", "3e", 0.5, 0, 0], ["O", "6i", 0.1724, 0.8276, 0.6765]], "relaxed_in": "r²SCAN", "starting_structure": "a calculated one from the Materials Project"}, "ground_state": {"method": "r²SCAN", "program": "dft", "energy_above_hull_meV_per_atom": 0, "band_gap_eV": 3.99, "band_gap_with_spin_orbit_eV": 3.87, "magnetic_order": "none"}, "notes_on_the_results": {"notes": ["With 2% less and more volume (steps of 0.02 in ln V), and the shape and atoms relaxed, the pressure changes by +3.20 and −2.90 GPa, which is a bulk modulus of 152 GPa. Each 1% of volume changes a by 0.34% and c by 0.33%.", "The r²SCAN gap changes by +1 meV when squeezed and by −34 meV when stretched. Those make no single slope. The squeezed side alone gives a dE/d ln V of −0.07 eV and the stretched side −1.69, and neither counts as a result.", "The least direct gap changes by +14 meV when squeezed and by −16 meV when stretched, so its dE/d ln V is −0.76 eV and its dE/dP is 5.0 meV per GPa.", "A slope of under 1 eV in the volume is within the method's error, so even its sign is unsure."]}, "run_times": {"this_property": ["r²SCAN relaxation in a fixed cell, 5 runs (15 atoms, 243 k-points): from 8 s (2 steps) to 17 s (4 steps) on 16 vCPUs (AMD EPYC), summing to 62 s.", "r²SCAN single point with band energies, 3 runs (15 atoms, 4×4×4 k-mesh, bands at 36 k-points): 14 to 15 s each on 4 vCPUs (AMD EPYC), summing to 44 s.", "Together these used 19 vCPU-minutes."]}}